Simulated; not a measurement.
{"formula": "BaCaCdSe3", "space_group": "Cmcm", "property": "spin–orbit splittings at the band edges", "method": {"name": "r²SCAN with spin–orbit coupling", "program": "dft", "known_error": "In our tests on 11 semiconductors with no atom heavier than tellurium, r²SCAN's split-off energies were typically 5% under the measured ones (in Carrier and Wei, arXiv:cond-mat/0403409), while its gaps are usually too narrow, and its spin splittings have had only one test against measurement (Sakano et al., arXiv:1205.3005)."}, "notes": ["The bands, and so the gap, were made self-consistent with spin–orbit coupling, with no atom moved.", "The crystal has an inversion, which with time reversal keeps every level twofold, so no band's spins are split.", "The remaining notes are on the crystal's structure and ground state.", "The gap in r²SCAN+rVV10 is typically 20 to 30% too narrow, by our tests."], "caution": "Some of these results are doubtful; see the notes after them.", "structure": {"cell": {"a": 4.349, "b": 14.299, "c": 10.944}, "sites": [["Ba", "4c", 0, 0.2478, 0.25], ["Ca", "4a", 0, 0, 0], ["Cd", "4c", 0, 0.5282, 0.25], ["Se", "4c", 0, 0.9198, 0.25], ["Se", "8f", 0, 0.3621, 0.5602]], "relaxed_in": "r²SCAN+rVV10", "starting_structure": "a calculated one from the Open Quantum Materials Database"}, "values": {"r²SCAN_gap_without_the_coupling_eV": 2.37, "r²SCAN_gap_with_the_coupling_eV": 2.25, "valence_top_at": "Γ", "conduction_bottom_at": "Γ", "valence_spin_splitting_meV": 0, "valence_spin_splitting_coefficient_α_eV_Å": 0, "conduction_spin_splitting_meV": 0, "conduction_spin_splitting_coefficient_α_eV_Å": 0}, "ground_state": {"method": "r²SCAN+rVV10", "program": "dft", "energy_above_hull_meV_per_atom": 40, "magnetic_order": "none"}, "notes_on_the_results": {"notes": ["Without the coupling, the valence edge at Γ has three levels within 132 meV. With it, the second pair of levels there lies 77 meV lower than the first, and the third 393 meV lower. The closest fit to one threefold level has a split-off energy of 340 meV. That doesn't count as a value, since without the coupling another level lies only 221 meV beyond them, and may be among those pairs.", "Without the coupling, the conduction edge isn't a threefold level that lies clear of the other bands, so it gets no split-off energy."]}, "run_times": {"this_property": ["r²SCAN single point, 2 runs (12 atoms): 24 s (48 k-points) and 29 s (108 k-points) on 4 vCPUs (Intel Xeon).", "r²SCAN single point with band energies (12 atoms, 48 k-points, bands at 52 k-points): 13 s on 16 vCPUs (Intel Xeon).", "r²SCAN single point with band energies (12 atoms, 48 k-points, bands at 4 k-points): 26 s on 4 vCPUs (Intel Xeon).", "r²SCAN+SOC single point with band energies (12 atoms, 48 k-points, with a search for the band edges over many further k-points): 15 s on 16 vCPUs (AMD EPYC).", "Together these used 13 vCPU-minutes."]}}